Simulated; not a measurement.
{"formula": "Ag2TcBr4F2", "space_group": "P-1", "property": "refractive index and optical absorption", "method": {"name": "r²SCAN+rVV10 by independent particles, moved to HSE06's gap, without excitons, local fields, phonons or spin–orbit coupling", "program": "dft", "known_error": "We have no test on magnets, and in our tests on 54 other crystals with direct gaps over 1.2 eV, it missed the refractive index measured below the gap by 3% on average."}, "notes": ["In a magnet one shift for all transitions is crude, and those within an ion's own shell, which colour many such crystals, are missing.", "The onsets share the error of HSE06's gap. In our one test on a magnet of a 4d or 5d metal HSE06's gap was about 2 eV wider than the measured one, and in 44 magnetic insulators of 3d metals it missed by 0.7 eV on average.", "The remaining notes are on the crystal's structure and ground state.", "Without a U, the gap in r²SCAN+rVV10 of a compound with moments on an open d shell can be several times too narrow.", "r²SCAN+rVV10 can choose the wrong magnetic order, or give one to a crystal that really has none."], "structure": {"cell": {"a": 6.254, "b": 6.327, "c": 6.353, "alpha": 105.71, "beta": 110.67, "gamma": 111.07}, "sites": [["Ag", "2i", 0.4565, 0.7102, 0.2498], ["Tc", "1a", 0, 0, 0], ["Br", "2i", 0.1163, 0.288, 0.8], ["Br", "2i", 0.4875, 0.1698, 0.285], ["F", "2i", 0.0187, 0.2674, 0.2491]], "relaxed_in": "r²SCAN+rVV10", "starting_structure": "a calculated one from the Alexandria database"}, "values": {"refractive_index_at_long_wavelengths": 2.22, "electronic_permittivity": 4.93, "refractive_index_at_589_nm": 2.4, "refractive_index_at_589_nm_by_polarisation": {"at 51° from b": 2.14, "nearly perpendicular to the bc plane": 2.53, "at 36° from c": 2.54}, "birefringence_at_long_wavelengths": 0.236, "birefringence_at_589_nm": 0.401, "abbe_number": null, "onset_of_direct_absorption_at_1_per_μm_eV": 2.43, "onset_above_band_gap_eV": 0.12, "onset_of_direct_absorption_at_10_per_μm_eV": 2.68, "direct_absorption_at_589_nm_per_μm": 0, "efficiency_of_an_ideal_solar_cell_0.5_μm_thick_by_direct_absorption_percent": 12.9}, "ground_state": {"method": "r²SCAN+rVV10", "program": "dft", "energy_above_hull_meV_per_atom": 21, "magnetic_order": "antiferromagnetic"}, "notes_on_the_results": {"notes": ["Every transition is moved up by 1.07 eV, which makes the least direct gap 2.36 eV, as in HSE06. The band gap in HSE06 is 2.31 eV, and without phonons nothing is absorbed between the two.", "The transition across r²SCAN+rVV10's least direct gap is forbidden or nearly so: its Kane energy 2|p|²/m is under 0.01 eV. The first transition at that point whose mean Kane energy is 1 eV or more lies 2.32 eV higher.", "Some polarisation reaches 1 per μm at 2.39 eV, and at 2.71 eV all of them do, a spread of 0.31 eV. The first polarisation lies at 6° from c and the last at 52° from b, 60° apart.", "Up to 9 eV, the mean ε₂, smoothed by 0.1 eV, has 5 peaks, of which the lowest in energy and the most prominent are 3.2 at 2.8 eV, 5.2 at 5.7 eV, 5.4 at 6.3 eV and 4.7 at 9.0 eV.", "The mean index rises by 0.3608 from 656 to 486 nm, for an Abbe number of 3.9, which doesn't count, since the crystal absorbs at or near those wavelengths.", "The mean indices, the absorption, its onsets and the efficiency are from n and k averaged over the three principal polarisations, whose permittivities are the eigenvalues of the complex tensor. The electronic permittivity is the mean of those eigenvalues in the static limit, and so needn't be the mean index squared.", "Sunlight (AM1.5G) offers 8.7 mA/cm² above the band gap of 2.31 eV, of which a film 500 nm thick on a mirror, with no reflection at its front, absorbs 7.0. With only the radiative loss of a perfect absorber with that gap, a film's efficiency would be 12.9%.", "The remaining notes are on the crystal's structure and ground state.", "The crystal's relaxation began in space group C2/m with 9 atoms in the primitive cell, and didn't keep that symmetry."]}, "run_times": {"this_property": ["HSE06 single point with band energies (18 atoms, 18 k-points, bands at 7 k-points, spin-polarised): 77 s on 16 vCPUs (Intel Xeon).", "PBEsol+U single point (18 atoms, 8 k-points, spin-polarised): 12 s on 4 vCPUs (Intel Xeon).", "PBEsol+U single point (18 atoms, 8 k-points, spin-polarised): 5 s on 16 vCPUs (Intel Xeon).", "HSE06 single point with band energies (18 atoms, 18 k-points, bands at 7 k-points, spin-polarised): 13 min on 16 vCPUs (Intel Xeon).", "PBEsol+U search for the lowest filling of the orbitals (18 atoms, 8 k-points, spin-polarised, light settings): 18 s on 4 vCPUs (Intel Xeon).", "r²SCAN+rVV10 single point with independent-particle optics (18 atoms, 108 k-points, 84 empty bands, k·p interpolation between the k-points, spin-polarised): 25 min on 16 vCPUs (Intel Xeon).", "r²SCAN+rVV10 single point with independent-particle optics (18 atoms, 108 k-points, 1 k-point for the optics, 36 empty bands, spin-polarised): 4.2 min on 4 vCPUs (Intel Xeon).", "Together these used 11 vCPU-hours."]}}